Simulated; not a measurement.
{"formula": "BaScAsH2", "space_group": "Cmcm", "property": "refractive index and optical absorption", "method": {"name": "r²SCAN by independent particles, moved to HSE06's gap, without excitons, local fields, phonons or spin–orbit coupling", "program": "dft"}, "notes": ["Optical spectrum by independent particles, in the DFT code with r²SCAN, without excitons, local fields, phonons or spin–orbit coupling. Every transition is moved up by 0.32 eV, which makes the least direct gap 0.47 eV, as in HSE06. That is also its band gap.", "Coordinates of k are in the reciprocal axes of the conventional cell."], "caution": "Some of these results are doubtful; see the notes after them.", "values": {"refractive_index_at_589_nm": null, "onset_of_direct_absorption_at_1_per_μm_eV": null}, "structure": {"cell": {"a": 3.973, "b": 12.603, "c": 7.516}, "sites": [["Ba", "4c", 0, 0.269, 0.25], ["Sc", "4a", 0, 0, 0], ["As", "4c", 0, 0.5407, 0.25], ["H", "8f", 0, 0.1578, 0.5542]], "relaxed_in": "r²SCAN", "starting_structure": "a calculated one from the Alexandria database"}, "ground_state": {"method": "r²SCAN", "program": "dft", "energy_above_hull_meV_per_atom": 0, "magnetic_order": "none"}, "notes_on_the_results": {"notes": ["The unshifted direct gap is under 0.15 eV. The dipoles grow as one over that gap, and a shift doesn't shrink them, so the absorption near the edge can be far too high. So none of the figures in these notes is given as a value.", "The transition across r²SCAN's least direct gap, at the zone-boundary point k = (0, 1, 0), is allowed: its Kane energy 2|p|²/m is 1.69 eV, as a mean over polarisations (0.00 along a, 0.00 along b and 5.1 along c).", "Averaged over polarisations, absorption reaches 1 per μm (10⁴ cm⁻¹) at 0.47 eV, which is at the band gap of 0.47 eV, and 10 per μm at 2.04 eV. At 589 nm (2.10 eV) it is 11 per μm.", "Some polarisation reaches 1 per μm at 0.47 eV, and at 2.11 eV all of them do, a spread of 1.64 eV. By axis, it is first reached at 0.79 eV along a, 2.11 eV along b and 0.47 eV along c.", "Up to 7 eV, the mean ε₂, smoothed by 0.1 eV, has peaks of 6.7 at 0.6 eV, 9.3 at 3.2 eV and 7.0 at 6.3 eV.", "With the ions held, the mean permittivity is 12.11 in the static limit, for a long-wave index of 3.48 and a birefringence of 1.722. At 589 nm the mean refractive index is 3.32 (3.73 along a, 2.88 along b and 3.34 along c), with a birefringence of 0.855. That photon's energy lies above the direct gap, so the index there is the real part of a complex one, and can change fast with the wavelength. The mean index rises by 0.2696 from 656 to 486 nm, for an Abbe number of 8.6, which doesn't count, since the crystal absorbs at or near those wavelengths.", "Sunlight (AM1.5G) offers 66.8 mA/cm² above the band gap of 0.47 eV, of which a film 500 nm thick on a mirror, with no reflection at its front, absorbs 66.7. With only the radiative loss of a perfect absorber with that gap, the film's efficiency would be 13.1%.", "The shift exceeds the gap that it corrects, so the strength of the absorption near the edge is uncertain.", "The remaining notes are on the crystal's structure and ground state.", "In r²SCAN, a gap as narrow as this crystal's is often half the real one, or less."], "on_the_method": {"known_error": "Our tests don't cover a spectrum that fails its checks."}}, "run_times": {"this_property": ["HSE06 single point with band energies, 2 runs (10 atoms, 96 k-points): 13 s (bands at 1 k-point) and 23 s (bands at 4 k-points) on 16 vCPUs.", "r²SCAN single point with independent-particle optics (10 atoms, 162 k-points, 96 bands, k·p interpolation between the k-points): 63 s on 4 vCPUs (Intel Xeon).", "r²SCAN single point with independent-particle optics (10 atoms, 162 k-points, 1 k-point for the optics, 33 empty bands): 16 s on 4 vCPUs (Intel Xeon).", "Together these used 15 vCPU-minutes."]}}